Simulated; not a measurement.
{"formula": "BaAs2Te2Se6", "space_group": "P-1", "property": "refractive index and optical absorption", "method": {"name": "r²SCAN+rVV10 by independent particles, moved to HSE06's gap, without excitons, local fields, phonons or spin–orbit coupling", "program": "dft", "known_error": "In our tests on 54 crystals with direct gaps over 1.2 eV, it missed the refractive index measured below the gap by 3% on average, while Abbe numbers were about a quarter too high, and absorption near the edge was often only half the measured."}, "notes": ["If p, d or f levels of Te form a band edge, spin–orbit coupling mixes them, which can brighten a weak or forbidden transition, though not one that parity forbids, and can shrink the spread between polarisations.", "The onsets share the error of HSE06's gap. In our tests on 150 semiconductors to which it gave 1 to 4 eV, HSE06 missed the measured gap by 0.3 eV on average, and was up to about 1 eV too narrow in ionic ones.", "Coordinates of k are in the reciprocal axes of the conventional cell.", "The remaining notes are on the crystal's structure and ground state.", "Without spin–orbit coupling, a narrow gap in r²SCAN+rVV10 of a compound of Sb, Te, Hg or Tl can be too wide as well as too narrow."], "caution": "Some of these results are doubtful; see the notes after them.", "values": {"refractive_index_at_long_wavelengths": 3.41, "electronic_permittivity": 11.7, "refractive_index_at_589_nm": 4.07, "refractive_index_at_589_nm_by_polarisation": {"at 42° from a": 3.2, "at 32° from c": 3.73, "at 45° from b": 5.06}, "birefringence_at_long_wavelengths": 1.044, "birefringence_at_589_nm": 1.852, "abbe_number": null, "onset_of_direct_absorption_at_1_per_μm_eV": 1.4, "onset_above_band_gap_eV": 0.3, "onset_of_direct_absorption_at_10_per_μm_eV": 1.69, "direct_absorption_at_589_nm_per_μm": 25, "efficiency_of_an_ideal_solar_cell_0.5_μm_thick_by_direct_absorption_percent": 24.5}, "structure": {"cell": {"a": 5.601, "b": 7.254, "c": 8.718, "alpha": 86.88, "beta": 70.73, "gamma": 87.36}, "sites": [["Ba", "1a", 0, 0, 0], ["As", "2i", 0.4327, 0.5861, 0.2053], ["Te", "2i", 0.3123, 0.9365, 0.3637], ["Se", "2i", -0.0019, 0.6755, 0.311], ["Se", "2i", 0.3325, 0.7964, 0.6333], ["Se", "2i", 0.4301, 0.264, 0.0625]], "relaxed_in": "r²SCAN+rVV10", "starting_structure": "a calculated one from the Alexandria database"}, "ground_state": {"method": "r²SCAN+rVV10", "program": "dft", "energy_above_hull_meV_per_atom": 110, "magnetic_order": "none"}, "notes_on_the_results": {"notes": ["Every transition is moved up by 0.41 eV, which makes the least direct gap 1.35 eV, as in HSE06. The band gap in HSE06 is 1.10 eV, and without phonons nothing is absorbed between the two.", "The transition across r²SCAN+rVV10's least direct gap, at a point near k = (0.24, 0.27, 0.28), is weak: its Kane energy 2|p|²/m is 0.31 eV, as a mean over polarisations. The first transition at that point whose mean Kane energy is 1 eV or more lies 0.28 eV higher.", "Some polarisation reaches 1 per μm at 1.36 eV, and at 1.49 eV all of them do, a spread of 0.13 eV. The first polarisation lies at 39° from a and the last at 37° from a, 72° apart.", "Up to 8 eV, the mean ε₂, smoothed by 0.1 eV, has a peak of 18 at 2.8 eV.", "Light of 589 nm lies above the direct gap, so the index there is the real part of a complex one, which we haven't tested and which can change fast with the wavelength. The mean index rises by 0.1218 from 656 to 486 nm, for an Abbe number of 25.1, which doesn't count, since the crystal absorbs at or near those wavelengths.", "Sunlight (AM1.5G) offers 44.2 mA/cm² above the band gap of 1.10 eV, of which a film 500 nm thick on a mirror, with no reflection at its front, absorbs 33.1 by direct transitions. With only the radiative loss of a perfect absorber with that gap, a film's efficiency would be 24.5%."]}, "run_times": {"this_property": ["HSE06 single point with band energies (11 atoms, 48 k-points, bands at 10 k-points): 23 s on 32 vCPUs (AMD EPYC).", "r²SCAN+rVV10 single point with independent-particle optics (11 atoms, 112 k-points, 148 bands, k·p interpolation between the k-points): 47 s on 16 vCPUs (AMD EPYC).", "r²SCAN+rVV10 single point with independent-particle optics (11 atoms, 112 k-points, 1 k-point for the optics, 23 empty bands): 24 s on 16 vCPUs (AMD EPYC).", "Together these used 31 vCPU-minutes."]}}